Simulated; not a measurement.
{"title": "In dissolved in hexagonal NbN", "series": ["Guests in hexagonal NbN, between the sites", "Guests in hexagonal NbN, on the N site", "Guests in hexagonal NbN, on the Nb site", "In in conducting nitrides, between the sites", "In in conducting nitrides, on a metal's site", "In in conducting nitrides, on a non-metal's site"], "method": "Plane-wave PAW DFT in our DFT code, in a neutral periodic cell of the ideal crystal, of fixed size, at 0 K, with no zero-point energy or spin–orbit coupling. The learned potential PET-OMat-S 1.0 proposed starting structures, and gives none of the values. r²SCAN relaxed them with quicker settings: a 2×2×2 k-mesh, a smearing of 0.2 eV, coarser grids, larger cores for a host's late metals, and plane waves that fade out around 390 eV. r²SCAN's energies are single points at those structures, on a 6×6×6 mesh (interpolated from a coarser one) with that cutoff at 510 eV and a search for lower electronic and magnetic states, and are extrapolated from a smearing of 0.1 eV to none. PBEsol, RPBE and optB86b-vdW gave single points on the coarse mesh, with spin only where r²SCAN has moments and with those structures stretched to each one's own lattice, and take r²SCAN's correction for the mesh.", "definitions": "A solution energy is that of putting one guest atom in the crystal, and is positive where that costs energy. The guest comes from body-centred tetragonal In. A removed host atom goes to a reservoir at either of two limits. Each is where the host meets that pure element (body-centred cubic Nb; N₂ gas) or, if that comes first, where the other element's vacancies cost nothing. Each method has its own limits, which are named as in r²SCAN. These are outer bounds, which ignore antisites, the host's other compounds and any that the guest would form. A relaxation volume is by how much the defect would swell the crystal at a fixed shape (which the bulk modulus also assumes), from the cell's pressure. The strain energy is roughly what that swelling would take off the solution energy, and hasn't been taken off. A route's highest saddle includes the making of any vacancy, and so is its activation energy in equilibrium, along its easiest direction. Routes and sites that aren't listed aren't compared, and may be lower.", "known_errors": "These solution energies haven't been checked against measurements. Interstitials' barriers in compounds haven't been checked against measurements. In compounds, activation energies were on average 51% off the measured ones, and 9 of 10 were too high. That misses our mark for the values. In tests, a final mesh 1.6 times as dense moved 9 solution energies by 0.03 eV on average (0.9% of their size, and 0.06 eV at most). Cells of twice the size moved 15 solution energies by 0.05 eV on average (1.4% of their size, and 0.19 eV at most). VASP in our DFT code's place moved 9 solution energies by 0.01 eV on average (0.3% of their size, and 0.03 eV at most).", "host": {"name": "hexagonal NbN", "structure": "WC type", "space_group": "P-6m2 (187)", "r²SCAN lattice constants, Å": [2.953, 2.953, 2.876], "r²SCAN bulk modulus, GPa": 332, "supercell": "128 sites, at least 11.5 Å from their images", "formation energy, eV per atom": {"r²SCAN": -1.33, "PBEsol": -1.33, "RPBE": -0.95, "optB86b-vdW": -1.34}, "r²SCAN mean Bader charges, e": {"Nb": 1.59, "N": -1.59}, "r²SCAN chemical potentials, in eV from the pure elements'": {"Nb-rich": {"Nb": 0.0, "N": -2.66}, "N-rich": {"Nb": -2.66, "N": 0.0}}}, "sites": {"on the Nb site": {"solution energy, eV": {"against pure Nb": {"r²SCAN": 5.17, "PBEsol": 5.07, "RPBE": 5.01, "optB86b-vdW": 5.11}, "Nb-rich": {"r²SCAN": 5.17, "PBEsol": 5.07, "RPBE": 5.01, "optB86b-vdW": 5.11}, "N-rich": {"r²SCAN": 2.51, "PBEsol": 2.41, "RPBE": 3.1, "optB86b-vdW": 2.44}}, "agreement": "r²SCAN, PBEsol, RPBE and optB86b-vdW put its value against pure Nb from 5.01 to 5.17 eV, a spread of 3% of r²SCAN's value.", "in r²SCAN": {"guest's nearest atoms' distances, Å": {"N": [2.35, 2.35, 2.35, 2.35, 2.35, 2.35], "Nb": [2.89, 2.89, 2.95, 2.96, 2.96, 2.96, 2.96, 2.96]}, "guest's Bader charge, e": 1.2, "guest's Bader volume, Å³": 12.4, "guest's moment, μB": 0.0, "relaxation volume, Å³": 4.0, "those distances in the perfect crystal, Å": {"N": [2.23, 2.23, 2.23, 2.23, 2.23, 2.23], "Nb": [2.88, 2.88]}, "guest's distance from the site, Å": 0.0, "largest move of a host atom, Å": 0.13, "strain energy of the fixed cell, eV": 0.01, "atoms around the guest (x y z from it, Å)": "N 1.54 -0.89 1.54; N 1.54 -0.89 -1.54; N -1.54 -0.89 1.54; N -1.54 -0.89 -1.54; N 0.00 1.78 1.54; N 0.00 1.78 -1.54; Nb 0.00 0.00 2.89; Nb 0.00 0.00 -2.89; Nb -1.48 -2.56 0.00; Nb 1.48 -2.56 0.00; Nb 2.96 0.00 0.00; Nb 1.47 2.56 0.00; Nb -2.96 0.00 0.00; Nb -1.48 2.56 0.00"}}, "on the N site": {"solution energy, eV": {"against pure N": {"r²SCAN": 12.65, "PBEsol": 12.28, "RPBE": 11.57, "optB86b-vdW": 12.26}, "Nb-rich": {"r²SCAN": 10.0, "PBEsol": 9.62, "RPBE": 9.66, "optB86b-vdW": 9.59}, "N-rich": {"r²SCAN": 12.65, "PBEsol": 12.28, "RPBE": 11.57, "optB86b-vdW": 12.26}}, "agreement": "r²SCAN, PBEsol, RPBE and optB86b-vdW put its value against pure N from 11.57 to 12.65 eV, a spread of 9% of r²SCAN's value.", "in r²SCAN": {"guest's nearest atoms' distances, Å": {"Nb": [2.44, 2.44, 2.44, 2.44, 2.44, 2.44], "N": [2.95, 2.95, 3.0, 3.0, 3.0, 3.0, 3.01, 3.01]}, "guest's Bader charge, e": -0.5, "guest's Bader volume, Å³": 15.6, "guest's moment, μB": 0.0, "relaxation volume, Å³": 19.7, "those distances in the perfect crystal, Å": {"Nb": [2.23, 2.23, 2.23, 2.23, 2.23, 2.23], "N": [2.88, 2.88]}, "guest's distance from the site, Å": 0.0, "largest move of a host atom, Å": 0.21, "strain energy of the fixed cell, eV": 0.29, "atoms around the guest (x y z from it, Å)": "Nb 0.00 -1.88 1.55; Nb 1.63 0.94 1.55; Nb 0.00 -1.88 -1.55; Nb 1.63 0.94 -1.55; Nb -1.63 0.94 1.55; Nb -1.63 0.94 -1.55; N 0.00 0.00 2.95; N 0.00 0.00 -2.95; N 1.48 -2.61 0.00; N 3.00 0.02 0.00; N -1.48 -2.61 0.00; N 1.52 2.59 0.00; N -3.01 0.02 0.00; N -1.52 2.59 0.00"}}, "added, as an interstitial": {"solution energy, eV": {"r²SCAN": 14.06, "PBEsol": 14.01, "RPBE": 13.5, "optB86b-vdW": 13.93}, "agreement": "r²SCAN, PBEsol, RPBE and optB86b-vdW put it from 13.50 to 14.06 eV, a spread of 4% of r²SCAN's value.", "in r²SCAN": {"form": "The guest is on a site of Nb, 0.62 Å from its centre. Empty or shared site: Nb (3.5 Å from the guest). An atom of Nb (2.3 Å from the guest) lies off the sites, 2.03 Å from an atom of N. An atom of Nb (4.6 Å from the guest) lies off the sites, 1.93 Å from an atom of N.", "guest's nearest atoms' distances, Å": {"N": [2.12, 2.12, 2.15], "Nb": [2.31, 2.4]}, "guest's Bader charge, e": 0.67, "guest's Bader volume, Å³": 13.4, "guest's moment, μB": 0.0, "relaxation volume, Å³": 30.8, "atoms around the guest (x y z from it, Å)": "N 1.62 -0.97 0.97; N -0.03 1.89 0.97; N -1.65 -0.96 0.98; Nb -0.06 -0.03 -2.31; Nb -0.04 -0.03 2.40; N 1.70 -1.01 -2.09; N -0.02 1.98 -2.09; N -1.80 -1.04 -2.05; Nb 2.94 -0.02 -0.63; Nb 1.45 2.56 -0.63; Nb -1.50 2.56 -0.63; Nb 1.47 -2.58 -0.63; Nb -3.01 -0.03 -0.61; Nb -1.53 -2.59 -0.61; N 2.93 1.69 0.81", "strain energy of the fixed cell, eV": 0.71}}}, "compared": {"Nb-rich": {"lowest of these sites": {"r²SCAN": "Nb site", "PBEsol": "Nb site", "RPBE": "Nb site", "optB86b-vdW": "Nb site"}, "each route's highest saddle over the guest on its lowest site, eV": {"as an interstitial": {"r²SCAN": 11.78, "PBEsol": 11.7, "RPBE": 11.32, "optB86b-vdW": 11.53}, "by Nb vacancies": {"r²SCAN": 6.25, "PBEsol": 6.36, "RPBE": 5.55, "optB86b-vdW": 6.33}, "by N vacancies": {"r²SCAN": 9.48, "PBEsol": 8.93, "RPBE": 8.8, "optB86b-vdW": 8.88}}, "lowest of these routes": {"r²SCAN": "by Nb vacancies", "PBEsol": "by Nb vacancies", "RPBE": "by Nb vacancies", "optB86b-vdW": "by Nb vacancies"}}, "N-rich": {"lowest of these sites": {"r²SCAN": "Nb site", "PBEsol": "Nb site", "RPBE": "Nb site", "optB86b-vdW": "Nb site"}, "each route's highest saddle over the guest on its lowest site, eV": {"as an interstitial": {"r²SCAN": 14.44, "PBEsol": 14.36, "RPBE": 13.23, "optB86b-vdW": 14.2}, "by Nb vacancies": {"r²SCAN": 3.59, "PBEsol": 3.7, "RPBE": 3.64, "optB86b-vdW": 3.66}, "by N vacancies": {"r²SCAN": 17.45, "PBEsol": 16.92, "RPBE": 14.53, "optB86b-vdW": 16.89}}, "lowest of these routes": {"r²SCAN": "by Nb vacancies", "PBEsol": "by Nb vacancies", "RPBE": "by Nb vacancies", "optB86b-vdW": "by Nb vacancies"}}}, "run_times": ["r²SCAN relaxation of the perfect supercell, in our DFT code (128 atoms): 78 s on 16 vCPUs (AMD EPYC).", "r²SCAN single points at the full cutoff, on the fine mesh with a search for lower electronic states, and on the coarse mesh, in our DFT code (128 atoms): 542 s on 16 vCPUs (AMD EPYC).", "single points in PBEsol, RPBE, optB86b-vdW, in our DFT code (128 atoms): 111 s on 8 vCPUs (AMD EPYC).", "relaxations of a reference crystal or molecule in each functional, in our DFT code, 8 runs (1 to 2 atoms): 7 to 19 s each on 8 vCPUs (AMD EPYC).", "a search for single sites' forms with the learned potential PET-OMat-S 1.0, which only proposes structures, 2 runs (128 atoms): 83 to 148 s each on 4 vCPUs (AMD EPYC).", "r²SCAN relaxations of one site, in our DFT code, 2 runs (128 atoms): 90 to 95 s each on 8 vCPUs (Intel Xeon 6975P-C).", "r²SCAN single points at the full cutoff, on the fine mesh with a search for lower electronic states, and on the coarse mesh, in our DFT code, 6 runs (128 to 129 atoms): 33 to 47 s each on one H100.", "single points in PBEsol, RPBE, optB86b-vdW, in our DFT code, 3 runs (128 to 129 atoms): 12 to 25 s each on one H100.", "a search for forms and paths with the learned potential PET-OMat-S 1.0, which only proposes structures, 2 runs (129 atoms): 2,649 to 3,675 s each on 8 vCPUs (AMD EPYC, Intel Xeon).", "a stretch of the search for the lowest path, which is many r²SCAN relaxations and elastic bands, in our DFT code (129 atoms): 895 s on one H100."]}